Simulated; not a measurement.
{"subject": "Diffusion of one Ta adatom on bare ZrN(100)", "series": ["Adatoms on bare ZrN(100), in which the adatom changes", "Ta adatoms on bare faces of compounds and semiconductors, in which the substrate changes"], "substrate": "The cell has Zr₃₆N₃₆ and one adatom, in 9.71 × 9.71 Å at 90°, and is 22.4 Å high. The slab was cut from the bulk crystal, with 4 atomic layers. The lowest 2 are held at the bulk's places. Its lattice constants are r²SCAN+rVV10's. The clean slab was relaxed in each semilocal method, also from one random shake, which found nothing lower by over 0.02 eV.", "method": {"r²SCAN+rVV10": "Plane-wave PAW in the DFT code, with a cutoff of 510 eV (the middle of a smooth one), 3 × 3 k-points centred on Γ, Gaussian smearing of 0.15 eV extrapolated to zero, and a dipole correction. Spin is collinear, with a free moment. Each site and saddle is converged to 0.03 eV/Å on DFT's own forces, and each saddle's DFT curvature along its path is negative or nearly zero, unless a doubt says otherwise. Forces had an SCF tolerance of 1e-6 eV an atom, which is looser than the default. Each energy had the default, and the program's search for lower electronic states.", "rev-vdW-DF2": "Converged in the same way in the same cell, with a cutoff of 510 eV. Its points began at r²SCAN+rVV10's, and it had no search of its own for other sites or paths.", "RPBE": "Converged in the same way in the same cell, with a cutoff of 510 eV. r²SCAN+rVV10's points didn't give its barriers, so it had a search of its own, from those paths.", "search": "The learned potential PET-MAD-S v1.6.0, corrected to this case's 26 r²SCAN+rVV10 points, proposed the structures. From 6 unlike places it found 3 sites and traced 3 paths between sites. Exchange with the surface's atoms isn't covered. Every energy here is DFT's, but which sites a saddle joins, and the stability of each point in other directions, rest on that corrected potential.", "left_out": "The energies have no zero-point or thermal part, and no spin–orbit coupling. The cell is neutral, and the surface has no defects but those named."}, "known_errors": ["Against 87 measured barriers on flat faces, mostly of metals, r²SCAN+rVV10's median error is 26% (0.08 eV), more often too high than too low, which misses our mark of 20%. Between cases that share an adatom or a substrate and differ by over 0.1 eV, it has the right order in 169 of 186 pairs, with a mean error of 47% of the mean difference. The measurements have errors too, and those of different laboratories sometimes differ severalfold. Only 9 of them aren't on metals (Ge(001), Si(001), TiO2(110), graphene), and there the median error is 31% (0.09 eV), or 26% in PBEsol.", "Against 26 measured adsorption energies of metal atoms, nearly all on metals, r²SCAN+rVV10's median error is 26% (0.53 eV; always guessing the measured median gives 15%), and it binds too strongly in 21. That misses our mark of 10%.", "A harder search from other starts, begun on another potential, was made for 19 random cases of this sort (4 slower ones, on the less symmetric faces above all, had not ended, and may do worse). It changed 1 of 18 barriers by over 0.03 eV (+0.12 eV), and 3 more had a value in only one of the searches. Rearranged structures are only met by chance, and it met one over 0.1 eV below the usual search's lowest in 4 of those cases. In one its lowest site was 0.1 eV (3%) lower.", "Thicker or wider slabs of this sort weren't tried with an adatom."], "meanings": "An adsorption energy is from the clean slab and the free atom, and is negative where the atom binds. A barrier for hopping is the highest saddle on the lowest route that was found from the adatom's lowest site to a copy of it, less that site's energy. A structure counts as rearranged, and not as a site, if an atom of the slab has left its place, or if the adatom lies over 2 Å below where it would touch the slab from above (by covalent radii).", "doubts": ["Some of these results are doubtful; see the notes after them."], "energies_eV": {"barrier for hopping, in the easiest direction": {"r²SCAN+rVV10": 1.404, "rev-vdW-DF2": 1.18, "RPBE": 1.025}, "adsorption energy": {"r²SCAN+rVV10": -4.715, "rev-vdW-DF2": -4.793, "RPBE": -3.911}}, "agreement_between_methods": ["The barrier for hopping spans 0.379 eV among these 3 methods, or 32% of their mean size.", "The adsorption energy spans 0.882 eV among these 3 methods, or 20% of their mean size.", "They agree on the sign of each energy that more than one of them gives."], "rates_per_second": {"about": "At 25, 100, 250 and 400 °C, for crossing one copy of that saddle from the site that its barrier counts from, by transition-state theory with no tunnelling or recrossing. Every method takes r²SCAN+rVV10's prefactors, which treat the adatom alone, on a held slab, as a quantum harmonic oscillator. The prefactors haven't been checked against measurements, and an error of 0.1 eV in a barrier changes a rate 49-fold at 25 °C and 5.6-fold at 400 °C.", "hopping, in the easiest direction": {"prefactor": "2.1e12, 2.1e12, 2.1e12, 2.1e12 (from vibrations of 2.5, 2.5 and 5.5 THz at the site, and 3.4 and 4.7 THz across the saddle)", "r²SCAN+rVV10": "3.9e-12, 2.3e-7, 6.3e-2, 6.4e1", "rev-vdW-DF2": "2.4e-8, 2.4e-4, 9.0e0, 3.1e3", "RPBE": "1.0e-5, 3.0e-2, 2.8e2, 4.4e4", "fastest_over_slowest": "2.5e6, 1.3e5, 4.5e3, 6.9e2"}}, "routes_in_r²SCAN+rVV10": {"barrier for hopping, in the easiest direction": "Routes of this height span the whole plane. On the corrected potential one of them has 4 moves, of 1.4, 0.3, 0.3 and 1.4 Å, and advances by (-3.2, 0.0) Å."}, "sites_and_saddles_in_r²SCAN+rVV10": {"lowest site": {"nearest_neighbours_A": "1 N at 1.95, 1 Zr at 2.94, 3 Zr at 2.95", "height_over_the_clean_slab's_outermost_atom_A": 1.81, "most_displaced_atom_of_the_slab": "N, by 0.14 Å", "adatom's_Bader_charge_e": -0.21, "adatom's_Hirshfeld_moment_muB": 0.0, "change_in_the_work_function_eV": 0.29, "atoms_around_the_adatom_A": "Ta 0.00 0.00 0.00; N 0.00 0.00 -1.95; Zr -1.63 1.63 -1.83; Zr -1.63 -1.63 -1.83; Zr 1.63 -1.63 -1.83; Zr 1.63 1.63 -1.83; N 0.00 -3.30 -1.89; N 0.00 3.30 -1.89; N 3.30 0.00 -1.89; N -3.30 0.00 -1.89; Zr 0.00 0.00 -4.07"}, "saddle of the hop": {"energy_over_the_lowest_site_eV": 1.404, "nearest_neighbours_A": "1 N at 2.01, 1 N at 2.33, 2 Zr at 2.59", "height_over_the_clean_slab's_outermost_atom_A": 1.67, "most_displaced_atom_of_the_slab": "Zr, by 0.21 Å", "adatom's_Bader_charge_e": 0.35, "adatom's_Hirshfeld_moment_muB": 0.34, "cell's_moment_muB": 0.59, "change_in_the_work_function_eV": 0.59, "adatom's_rough_share_of_the_motion_along_the_path": 0.73, "atoms_around_the_adatom_A": "Ta 0.00 0.00 0.00; N 0.00 1.22 -1.60; N 0.00 -1.73 -1.56; Zr 1.82 -0.29 -1.81; Zr -1.82 -0.29 -1.81; Zr 1.64 3.00 -1.75; Zr -1.64 3.00 -1.75; N 3.30 1.39 -1.73; N -3.30 1.39 -1.73; Zr 0.00 1.34 -3.90; N 3.30 -1.93 -1.71; N -3.30 -1.93 -1.71"}, "other site 1": {"energy_over_the_lowest_site_eV": 1.328, "nearest_neighbours_A": "1 N at 1.91, 1 N at 2.10, 2 Zr at 2.64", "height_over_the_clean_slab's_outermost_atom_A": 1.82, "most_displaced_atom_of_the_slab": "N, by 0.91 Å, with its neighbours 1 Ta at 1.91 Å", "adatom's_Bader_charge_e": 0.62, "adatom's_Hirshfeld_moment_muB": 0.21, "cell's_moment_muB": 0.25, "change_in_the_work_function_eV": 0.44, "atoms_around_the_adatom_A": "Ta 0.00 0.00 0.00; N 1.67 0.00 -0.93; N -1.29 0.00 -1.66; Zr 0.23 1.78 -1.93; Zr 0.23 -1.78 -1.93; Zr -3.04 1.61 -1.91; Zr -3.04 -1.61 -1.91; N -1.41 -3.30 -1.89; N -1.41 3.30 -1.89"}, "other site 2": {"energy_over_the_lowest_site_eV": 1.36, "nearest_neighbours_A": "2 N at 2.07, 2 Zr at 2.56", "height_over_the_clean_slab's_outermost_atom_A": 1.62, "most_displaced_atom_of_the_slab": "Zr, by 0.24 Å", "adatom's_Bader_charge_e": 0.48, "adatom's_Hirshfeld_moment_muB": 0.0, "change_in_the_work_function_eV": 0.47, "atoms_around_the_adatom_A": "Ta 0.00 0.00 0.00; N -1.46 0.00 -1.47; N 1.46 0.00 -1.47; Zr 0.00 1.86 -1.77; Zr 0.00 -1.86 -1.77; Zr 3.26 -1.63 -1.71; Zr 3.26 1.63 -1.71; Zr -3.26 -1.63 -1.71; Zr -3.26 1.63 -1.71; N 1.66 -3.31 -1.68; N 1.66 3.31 -1.68; N -1.67 -3.31 -1.68; N -1.67 3.31 -1.68; Zr 1.60 0.00 -3.85; Zr -1.60 0.00 -3.85"}}, "in_the_other_searches": {"RPBE": {"lowest site": {"nearest_neighbours_A": "1 N at 1.95, 4 Zr at 2.98", "size_of_the_adatom's_moment_muB": 0.0}, "saddle of the easiest hop": {"nearest_neighbours_A": "1 N at 1.87, 1 N at 2.58, 1 Zr at 2.73, 1 Zr at 2.74", "size_of_the_adatom's_moment_muB": 0.0}}}, "clean_surface": {"work_function_eV": {"r²SCAN+rVV10": 2.27, "rev-vdW-DF2": 2.72, "RPBE": 2.16}, "top_layer's_d_band_centre_from_the_Fermi_level_eV": {"r²SCAN+rVV10": {"Zr": 1.39}}}, "free_atom": {"moment_muB": {"r²SCAN+rVV10": 3.0, "rev-vdW-DF2": 3.0, "RPBE": 3.0}}, "notes_on_the_results": {"doubts": ["The separate search in RPBE gave a lower barrier for hopping in the easiest direction. Its saddle isn't quite r²SCAN+rVV10's, so the difference may be a missed path's, and not the functional's.", "For the lowest site, saddle of the hop, other site 1, other site 2 and clean slab, the program warned in r²SCAN+rVV10 that some electron density remains in the middle of the vacuum.", "For the lowest site, saddle of the hop and clean slab, the program warned in rev-vdW-DF2 that some electron density remains in the middle of the vacuum.", "For the lowest site, saddle of the hop and clean slab, the program warned in RPBE that some electron density remains in the middle of the vacuum."]}, "run_times": ["r²SCAN+rVV10 relaxation of a clean slab (72 atoms): 314 s on 16 vCPUs (AMD EPYC).", "search for sites and paths on the learned potential PET-MAD-S v1.6.0 (73 atoms): 63 s on 8 vCPUs (Intel Xeon).", "r²SCAN+rVV10 single points that steer the search in the DFT code, 5 runs (73 atoms): 12 to 28 s each on one H100.", "search for sites and paths on the learned potential PET-MAD-S v1.6.0, corrected to the DFT points so far, 8 runs (73 atoms): 98 to 199 s each on 8 vCPUs (AMD EPYC, Intel Xeon).", "r²SCAN+rVV10 points that settle a minimum, and its search for lower states, in the DFT code, 3 runs (73 atoms): 51 to 88 s each on one H100.", "r²SCAN+rVV10 points that settle a saddle, and its search for lower states, in the DFT code, 2 runs (73 atoms): 73 to 75 s each on one H100.", "r²SCAN+rVV10 single point of a clean slab, with the search for lower states, in the DFT code (72 atoms): 300 s on 16 vCPUs (AMD EPYC).", "r²SCAN+rVV10 states of a free atom in the DFT code (1 atoms): 64 s on 8 vCPUs (AMD EPYC).", "r²SCAN+rVV10 single points for the adatom's vibrations in the DFT code, 2 runs (73 atoms): 42 to 68 s each on one H100.", "rev-vdW-DF2 relaxation of a clean slab, 2 runs (72 atoms): 18 to 188 s each on 16 vCPUs (AMD EPYC).", "rev-vdW-DF2 single point of a clean slab, with the search for lower states, in the DFT code (72 atoms): 168 s on 16 vCPUs (AMD EPYC).", "rev-vdW-DF2 states of a free atom in the DFT code (1 atoms): 44 s on 8 vCPUs (AMD EPYC).", "rev-vdW-DF2 points that settle a minimum, and its search for lower states, in the DFT code (73 atoms): 37 s on one H100.", "rev-vdW-DF2 points that settle a saddle, and its search for lower states, in the DFT code, 2 runs (73 atoms): 48 to 57 s each on one H100.", "RPBE relaxation of a clean slab, 2 runs (72 atoms): 15 to 161 s each on 16 vCPUs (AMD EPYC).", "RPBE single point of a clean slab, with the search for lower states, in the DFT code (72 atoms): 232 s on 16 vCPUs (AMD EPYC).", "RPBE states of a free atom in the DFT code (1 atoms): 22 s on 8 vCPUs (AMD EPYC).", "RPBE points that settle a minimum, and its search for lower states, in the DFT code, 2 runs (73 atoms): 34 to 37 s each on one H100.", "RPBE points that settle a saddle, and its search for lower states, in the DFT code, 2 runs (73 atoms): 34 to 60 s each on one H100.", "RPBE single points that steer the search in the DFT code (73 atoms): 16 s on one H100."]}